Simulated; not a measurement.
{"formula": "C8H16Cl2N2OPtS", "space_group": "P-1", "property": "Bader charges", "method": {"name": "r²SCAN+rVV10, with Bader's analysis of the density", "program": "our DFT code", "known_error": "In our tests on over 100 crystals, our DFT code's and VASP's mean charges of an element differed by 0.01 e in the median, and by about 0.3 e at most, in perchlorates, where our DFT code's match a calculation with all the electrons."}, "notes": ["Sites are numbered by element in the order of the structure's list, and are given only where an element's atoms differ by 0.05 e or more.", "A Bader charge is not an oxidation state: in a salt it's usually smaller, and in an alloy it also counts how the atoms share the space.", "Our own script averages the atoms' charges, and gives any maximum of the density on a bond between two like atoms of a non-metal or metalloid to those atoms.", "The values leave out spin–orbit coupling.", "The remaining notes are on the crystal's structure and ground state.", "In a crystal of molecules, the gap in r²SCAN+rVV10 was typically 35 to 45% narrower than by G₀W₀ in our tests."], "structure": {"cell": {"a": 7.733, "b": 8.203, "c": 9.861, "alpha": 85.83, "beta": 86.23, "gamma": 83.37}, "sites": [["N", "2i", 0.2314, 0.2171, 0.2077], ["N", "2i", 0.2282, 0.0741, 0.4349], ["H", "2i", 0.0254, 0.3973, 0.1649], ["H", "2i", 0.0839, 0.6381, 0.506], ["H", "2i", 0.1239, 0.1084, 0.0507], ["H", "2i", 0.1649, 0.4449, 0.2895], ["H", "2i", 0.1425, 0.3878, 0.9163], ["H", "2i", 0.1688, 0.5603, 0.667], ["H", "2i", 0.2055, 0.6067, 0.0649], ["H", "2i", 0.2603, 0.4718, 0.5136], ["H", "2i", 0.2833, 0.7855, 0.315], ["H", "2i", 0.3184, 0.001, 0.112], ["H", "2i", 0.3457, 0.4561, 0.8673], ["H", "2i", 0.3601, 0.147, 0.8813], ["H", "2i", 0.3984, 0.4842, 0.1128], ["H", "2i", 0.4577, 0.6211, 0.3379], ["H", "2i", 0.4919, 0.2129, 0.0038], ["H", "2i", 0.4996, 0.8319, 0.3462], ["Pt", "2i", 0.2232, 0.9603, 0.617], ["C", "2i", 0.1613, 0.3921, 0.1916], ["C", "2i", 0.1988, 0.5834, 0.5585], ["C", "2i", 0.2267, 0.1415, 0.3272], ["C", "2i", 0.2533, 0.1227, 0.084], ["C", "2i", 0.2666, 0.4801, 0.08], ["C", "2i", 0.2747, 0.3903, 0.9493], ["C", "2i", 0.358, 0.2137, 0.9734], ["C", "2i", 0.4037, 0.7439, 0.3652], ["O", "2i", 0.489, 0.3485, 0.3893], ["S", "2i", 0.3544, 0.7277, 0.544], ["Cl", "2i", 0.0711, 0.1988, 0.7018], ["Cl", "2i", 0.2172, 0.834, 0.832]], "relaxed_in": "r²SCAN+rVV10", "starting_structure": "a measured one from the Crystallography Open Database"}, "values": {"mean_charges_e": {"N": -1.34, "H": 0.06, "Pt": 0.64, "C": 0.26, "O": -1.34, "S": 1.43, "Cl": -0.53}, "charges_of_unlike_sites_e": {"H1": 0.04, "H2": 0.11, "H3": 0.07, "H4": 0.04, "H5": 0.0, "H6": 0.1, "H7": 0.03, "H8": 0.12, "H9": 0.11, "H10": 0.04, "H11": 0.01, "H12": 0.03, "H13": 0.02, "H14": 0.12, "H15": 0.02, "H16": 0.1, "C1": 0.33, "C2": -0.23, "C3": 1.81, "C4": 0.32, "C5": 0.02, "C6": 0.02, "C7": 0.02, "C8": -0.23}, "mean_basin_volumes_Å3": {"N": 13.9, "H": 6.2, "Pt": 22.2, "C": 8.7, "O": 16.7, "S": 10.0, "Cl": 31.0}}, "ground_state": {"method": "r²SCAN+rVV10", "program": "our DFT code", "energy_above_hull_meV_per_atom": 242, "magnetic_order": "none"}, "run_times": {"this_property": ["Our DFT code, r²SCAN+rVV10 single point with Bader charges (62 atoms, 72 k-points): 35 s on 16 vCPUs (AMD EPYC)."]}}